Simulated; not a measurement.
{"formula": "La2Ir2O7", "space_group": "Fd-3m", "property": "Bader charges", "method": {"name": "r²SCAN, with Bader's analysis of the density", "program": "our DFT code", "known_error": "In our tests on over 100 crystals, our DFT code's and VASP's mean charges of an element differed by 0.01 e in the median, and by about 0.3 e at most, in perchlorates, where our DFT code's match a calculation with all the electrons."}, "notes": ["Sites are numbered by element in the order of the structure's list, and are given only where an element's atoms differ by 0.05 e or more.", "A Bader charge is not an oxidation state: in a salt it's usually smaller, and in an alloy it also counts how the atoms share the space.", "Our own script averages the atoms' charges, and gives any maximum of the density on a bond between two like atoms of a non-metal or metalloid to those atoms.", "Electrons between the atoms, as in an electride, count as an atom's unless the density has a maximum there.", "The values leave out spin–orbit coupling.", "The remaining notes are on the crystal's structure and ground state.", "Without a U, r²SCAN can turn an insulating oxide or halide with moments into a metal.", "r²SCAN can give a metal moments that are too large, or that the real one lacks, and can choose the wrong order."], "caution": "The crystal's structure or ground state is in some doubt; see the notes after the results.", "structure": {"origin_choice": 2, "cell": {"a": 10.495}, "sites": [["La", "16c", 0, 0, 0], ["Ir", "16d", 0.5, 0.5, 0.5], ["O", "8a", 0.125, 0.125, 0.125], ["O", "48f", 0.4214, 0.125, 0.125]], "relaxed_in": "r²SCAN", "starting_structure": "a calculated one from the Alexandria database"}, "values": {"mean_charges_e": {"La": 2.16, "Ir": 1.77, "O": -1.12}, "charges_of_unlike_sites_e": {"O1": -1.35, "O2": -1.08}, "mean_basin_volumes_Å3": {"La": 17.4, "Ir": 13.0, "O": 12.0}}, "ground_state": {"method": "r²SCAN", "program": "our DFT code", "energy_above_hull_meV_per_atom": 22, "magnetic_order": "antiferromagnetic", "kind_of_order_is_decided_in_this_method": false}, "notes_on_the_results": {"notes": ["The remaining notes are on the crystal's structure and ground state.", "The magnetic order is undecided, since the lowest states are too close to rank with confidence.", "The moments vanish in a run with spin–orbit coupling, so the magnetic order that is given may exist only without it."]}, "run_times": {"this_property": ["Our DFT code, r²SCAN single point with Bader charges (44 atoms, 216 k-points, spin-polarised): 2.2 min on 16 vCPUs (Intel Xeon)."]}}